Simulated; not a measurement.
{"formula": "CsHg2UI6", "space_group": "R-3", "property": "Bader charges", "method": {"name": "r²SCAN+U (U = 1 eV on uranium), with Bader's analysis of the density", "program": "our DFT code", "known_error": "In our tests on over 100 crystals, our DFT code's and VASP's mean charges of an element differed by 0.01 e in the median, and by about 0.3 e at most, in perchlorates, where our DFT code's match a calculation with all the electrons."}, "notes": ["A Bader charge is not an oxidation state: in a salt it's usually smaller, and in an alloy it also counts how the atoms share the space.", "Our own script averages the atoms' charges, and gives any maximum of the density on a bond between two like atoms of a non-metal or metalloid to those atoms.", "The values leave out spin–orbit coupling.", "The remaining notes are on the crystal's structure and ground state.", "The ground state's moments on uranium are the spins alone, without the orbital moments that spin–orbit coupling brings. The real moments on uranium, and their order, may be quite different, or they may vanish.", "In our tests on UO₂, CeO₂ and CeF₃, the gap in r²SCAN+U was about 1 to 3 eV too narrow (against the measured gaps in Chen and Kaltsoyannis, J. Phys. Chem. C 126, 11426, 2022; Lukens et al., Chemical Science, 2023; and Itoh et al., Journal of Luminescence, 2009).", "r²SCAN+U can choose the wrong magnetic order, or give one to a crystal that really has none."], "structure": {"cell": {"a": 9.85, "c": 17.939}, "sites": [["Cs", "3a", 0, 0, 0], ["Hg", "6c", 0, 0, 0.2203], ["U", "3b", 0, 0, 0.5], ["I", "18f", 0.0226, 0.2543, 0.594]], "relaxed_in": "r²SCAN+U (U = 1 eV on uranium)", "starting_structure": "a calculated one from the Alexandria database"}, "values": {"mean_charges_e": {"Cs": 0.85, "Hg": -0.01, "U": 2.02, "I": -0.47}, "mean_basin_volumes_Å3": {"Cs": 41.3, "Hg": 48.2, "U": 20.7, "I": 52.0}}, "ground_state": {"method": "r²SCAN+U", "program": "our DFT code", "energy_above_hull_meV_per_atom": 174, "magnetic_order": "antiferromagnetic"}, "notes_on_the_results": {"notes": ["The basins leave out 6% of the cell, where the density is under 0.001 electrons per bohr³.", "The remaining notes are on the crystal's structure and ground state.", "The spins lie 8.3 Å or more apart and hardly couple, so they would be paramagnetic at all but the lowest temperatures."]}, "run_times": {"this_property": ["Our DFT code, r²SCAN+U single point with Bader charges (20 atoms, 50 k-points, spin-polarised): 2.2 min on 16 vCPUs (Intel Xeon)."]}}